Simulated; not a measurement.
{"formula": "ZrAgB", "space_group": "R3m", "property": "Bader charges", "method": {"name": "r²SCAN, with Bader's analysis of the density", "program": "our DFT code", "known_error": "In our tests on over 100 crystals, our DFT code's and VASP's mean charges of an element differed by 0.01 e in the median, and by about 0.3 e at most, in perchlorates, where our DFT code's match a calculation with all the electrons."}, "notes": ["A Bader charge is not an oxidation state: in a salt it's usually smaller, and in an alloy it also counts how the atoms share the space.", "Our own script averages the atoms' charges, and gives any maximum of the density on a bond between two like atoms of a non-metal or metalloid to those atoms.", "Electrons between the atoms, as in an electride, count as an atom's unless the density has a maximum there."], "structure": {"cell": {"a": 3.18, "c": 31.142}, "sites": [["Zr", "3a", 0, 0, 0], ["Zr", "3a", 0, 0, 0.1096], ["Ag", "3a", 0, 0, 0.2571], ["Ag", "3a", 0, 0, 0.5196], ["B", "3a", 0, 0, 0.3881], ["B", "3a", 0, 0, 0.7214]], "relaxed_in": "r²SCAN", "starting_structure": "a calculated one from the Alexandria database"}, "values": {"mean_charges_e": {"Zr": 1.39, "Ag": -0.46, "B": -0.93}, "mean_basin_volumes_Å3": {"Zr": 14.5, "Ag": 21.4, "B": 9.6}}, "ground_state": {"method": "r²SCAN", "program": "our DFT code", "energy_above_hull_meV_per_atom": 83, "magnetic_order": "none"}, "run_times": {"this_property": ["Our DFT code, r²SCAN single point with Bader charges (6 atoms, 1,024 k-points): 25 s on 4 vCPUs (Intel Xeon)."]}}